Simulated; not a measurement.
{"formula": "C6H11N3O3", "space_group": "P2_1", "property": "spin–orbit splittings at the band edges", "method": {"name": "r²SCAN with spin–orbit coupling", "program": "dft", "known_error": "In our tests on 11 semiconductors with no atom heavier than tellurium, r²SCAN's split-off energies were typically 5% under the measured ones (in Carrier and Wei, arXiv:cond-mat/0403409), while its gaps are usually too narrow, and its spin splittings have had only one test against measurement (Sakano et al., arXiv:1205.3005)."}, "notes": ["The bands, and so the gap, were made self-consistent with spin–orbit coupling, with no atom moved.", "Coordinates of k are in the reciprocal axes of the conventional cell.", "The remaining notes are on the crystal's structure and ground state.", "In a crystal of molecules, the gap in r²SCAN+rVV10 was typically 35 to 45% narrower than by G₀W₀ in our tests."], "values": {"r²SCAN_gap_without_the_coupling_eV": 4.99, "r²SCAN_gap_with_the_coupling_eV": 4.99, "valence_top_at": "zone-boundary point k = (0.5, 0, 0)", "conduction_bottom_at": "Γ", "valence_spin_splitting_meV": 0, "valence_spin_splitting_coefficient_α_eV_Å": "under 0.05", "conduction_spin_splitting_meV": 0, "conduction_spin_splitting_coefficient_α_eV_Å": "under 0.05"}, "structure": {"cell": {"a": 4.702, "b": 10.536, "c": 8.358, "beta": 99.34}, "sites": [["C", "2a", 0.0184, 0, 0.3872], ["C", "2a", 0.1157, 0.009, 0.2222], ["C", "2a", 0.2446, 0.0986, 0.7468], ["C", "2a", 0.3353, 0.8485, 0.5485], ["C", "2a", 0.3758, 0.2079, 0.8465], ["C", "2a", 0.4477, 0.3238, 0.303], ["H", "2a", 0.0475, 0.5303, 1.0178], ["H", "2a", 0.0738, 0.5908, 0.5841], ["H", "2a", 0.15, 0.4282, 0.617], ["H", "2a", 0.3044, 0.5173, 0.8846], ["H", "2a", 0.2465, 0.3747, 0.3068], ["H", "2a", 0.21, 0.2803, 0.8463], ["H", "2a", 0.4117, 0.2221, 0.2921], ["H", "2a", 0.4386, 0.7486, 0.1975], ["H", "2a", 0.4367, 0.1757, 0.9715], ["H", "2a", 0.4674, 0.6212, 0.4161], ["H", "2a", 0.5296, 0.358, 0.1956], ["O", "2a", 0.0386, 0.0375, 0.78], ["O", "2a", 0.2258, 0.7634, 0.4566], ["O", "2a", 0.3748, 0.0088, 0.2114], ["N", "2a", 0.0961, 0.5202, 0.9034], ["N", "2a", 0.2542, 0.9708, 0.5159], ["N", "2a", 0.3696, 0.0679, 0.6169]], "relaxed_in": "r²SCAN+rVV10", "starting_structure": "a measured one from the Crystallography Open Database"}, "ground_state": {"method": "r²SCAN+rVV10", "program": "dft", "energy_above_hull_meV_per_atom": 164, "magnetic_order": "none"}, "notes_on_the_results": {"notes": ["Without the coupling, neither edge is a threefold level that lies clear of the other bands, so no split-off energy is given.", "Spins at the valence edge: the band's two branches lie within 1 meV of each other. Near the zone-boundary point k = (0.5, 0, 0) they have no splitting that is linear in k, or one with a coefficient under 0.05 eV Å.", "Spins at the conduction edge: the band's two branches lie within 1 meV of each other. Near Γ they have no splitting that is linear in k, or one with a coefficient under 0.05 eV Å.", "The remaining notes are on the crystal's structure and ground state.", "Its volume ends 6% smaller than in the measured structure from which it began. The calculation leaves out thermal and zero-point expansion."]}, "run_times": {"this_property": ["r²SCAN single point, 2 runs (46 atoms): 11 s (36 k-points) and 14 s (108 k-points) on 16 vCPUs (AMD EPYC).", "r²SCAN single point with band energies, 3 runs (46 atoms, 36 k-points): from 8 s (bands at 11 k-points) to 19 s (bands at 87 k-points) on 16 vCPUs (AMD EPYC), summing to 39 s.", "r²SCAN+SOC single point with band energies (46 atoms, 36 k-points, with a search for the band edges over many further k-points): 95 s on 16 vCPUs (AMD EPYC).", "Together these used 42 vCPU-minutes."]}}